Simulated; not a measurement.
{"formula": "Fe2Ga", "space_group": "P6_3/mmc", "property": "plasma frequency and Fermi velocity", "method": {"name": "r²SCAN", "program": "The DFT code and BoltzTraP2 26.3.1", "known_error": "In our tests on 28 metals, its plasma frequencies missed the measured ones by 13% in the median and were mostly too high, most of all in the magnets Fe and FeSn, at 1.7 and 2.6 times the measured."}, "notes": ["BoltzTraP2 interpolated the bands from 520 irreducible k-points. The sums over the Fermi surface are at 300 K, without spin–orbit coupling. The plasma frequency is Drude's, unscreened. All electrons are taken to have one mean free path λ, which isn't calculated. Correlations that make electrons heavier are left out.", "These are the figures of the magnetic order that is given, and can change much with that order.", "The remaining notes are on the crystal's structure and ground state.", "r²SCAN puts the magnetic metals Cr, Fe and Co too low in energy beside many of their compounds, so one that has been made can seem unstable, most of all where that element is among its competing phases.", "r²SCAN can give a metal moments that are too large, or that the real one lacks, and can choose the wrong order."], "caution": "The crystal's structure or ground state is in some doubt; see the notes after the results.", "structure": {"cell": {"a": 4.191, "c": 4.968}, "sites": [["Fe", "2a", 0, 0, 0], ["Fe", "2c", "1/3", "2/3", 0.25], ["Ga", "2d", "1/3", "2/3", 0.75]], "relaxed_in": "r²SCAN", "starting_structure": "a calculated one from the Alexandria database"}, "values": {"plasma_frequency_eV": 5.88, "rms_fermi_velocity_1e5_m_per_s": 5.12, "resistivity_times_mean_free_path_1e-16_ohm_m2": 9.86, "lowest_plasma_frequency_eV": 5.16, "highest_plasma_frequency_eV": 6.21, "resistivity_times_mean_free_path_along_best_axis_1e-16_ohm_m2": 9.04, "resistivity_times_mean_free_path_along_worst_axis_1e-16_ohm_m2": 12.0, "spin_polarisation_of_current_percent": 76}, "ground_state": {"method": "r²SCAN", "program": "dft", "energy_above_hull_meV_per_atom": 92, "magnetic_order": "ferromagnetic", "kind_of_order_is_decided_in_this_method": false}, "notes_on_the_results": {"notes": ["The plasma frequency is 6.21 eV in the ab plane and 5.16 along c, with a root mean square of 5.88.", "The resistivity times λ is 9.04 × 10⁻¹⁶ Ω m² in the ab plane and 12.0 along c, with a harmonic mean of 9.86.", "The mean plasma frequency is 5.51 eV for the majority spin and 2.06 eV for the minority spin, which add in squares. In these sums the two spins have 0.15 and 0.48 states per eV and atom, with root-mean-square velocities of 9.77 and 2.06 × 10⁵ m/s. With one relaxation time, the current's spin polarisation is 76%, in favour of the majority spin.", "The remaining notes are on the crystal's structure and ground state.", "The search of magnetic orders also led to another form, with space group Cmcm and 12.66 Å³ per atom, which is 11 meV per atom lower.", "Another structure of this formula, one from Alexandria in space group Pnma, lies 66 meV per atom below the crystal.", "The magnetic order is undecided, since the lowest states are too close to rank with confidence."]}, "run_times": {"this_property": ["r²SCAN single point with band energies (6 atoms, 1,440 k-points, bands at 96 k-points, spin-polarised): 30 s on 4 vCPUs (Intel Xeon).", "r²SCAN single point with band energies, 4 runs (6 atoms, 1,440 k-points, spin-polarised): from 9 s (bands at 520 k-points) to 27 s (bands at 320 k-points) on 16 vCPUs, summing to 67 s.", "BoltzTraP2, band interpolation and Boltzmann transport, 3 runs (6 atoms): from 16 s (10 bands, 210 irreducible k-points) to 36 s (10 bands, 520 irreducible k-points) on 4 vCPUs (AMD EPYC), summing to 69 s.", "Together these used 24 vCPU-minutes."]}}